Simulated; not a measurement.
{"title": "The residual resistivity of amorphous Ru65O35", "composition, at.%": {"Ru": 65.0, "O": 35.0}, "series": ["The residual resistivity of amorphous Ru–O"], "method": "The Kubo–Greenwood formula, summed by our own script on the levels and velocities of plane-wave PAW DFT in VASP 6.6.1, in r²SCAN, PBEsol and LDA, all on structures that PBEsol relaxed at 520 eV on 2×2×2 k-points. Each method has one self-consistent run on each cell, on 8 other inequivalent k-points, at 400 eV, with a Gaussian smearing of 0.1 eV and the PBE PAW datasets O and Ru. The runs have no spin, and no moments were tried. A periodic cell conducts perfectly by itself, so each one's conductivity, as a mean over directions, was summed with an added scattering rate η of 0.1 to 0.5 eV (a Lorentzian's half width), and fitted to 1/(ρ + aη) + cη. The result is the cells' mean ρ, and the extrapolation is our own. The atoms are at rest, so it leaves out phonons, as well as grain boundaries, surfaces, spin–orbit coupling and localisation beyond the cell.", "structures found by": "Three glasses of 140 atoms in a cube were quenched on the learned potential PET-MAD-XS, which has no spin, with every mass set to 40 u. Each random packing was held at 4200 K for 4 ps, cooled to 1260 K at a fixed volume, in 20 ps, and then further at zero pressure. The learned potential PET-MAD relaxed its atoms, and PBEsol then relaxed those and its volume. That is a far faster quench than any real one, and a deposited film may be less dense, differently ordered, partly crystalline or of several phases.", "our tests": "We haven't tested the size of the glass's cell, or the speed of its quench.", "lab check": "This method missed its lab check on glasses. r²SCAN (or PBEsol, for one with moments) was off by a factor of 1.5 on average, where our limit for passing is 1.35, against the measured resistivities of 14 amorphous alloys of transition metals with Si, Al or N. It was too low for 12 of them, and sevenfold too low for the richest in Si. It also put two of Ti with Si in the wrong order, among three pairs that differ only in composition. All were of two elements, only one had N, and none had Cu, Ru, Rh, Ir, B, C, O or two transition metals.", "doubts": ["Some of these results are doubtful; see the notes after them."], "results": {"r²SCAN": {"the residual resistivity, in µΩ·cm": 172, "the same from each cell alone, µΩ·cm": [177, 162, 177], "the same from η of 0.2 to 0.6 eV, µΩ·cm": 168, "states at the Fermi level, per eV and atom": 0.73}, "PBEsol": {"the residual resistivity, in µΩ·cm": 161, "the same from each cell alone, µΩ·cm": [165, 152, 165], "the same from η of 0.2 to 0.6 eV, µΩ·cm": 157, "states at the Fermi level, per eV and atom": 0.78}, "LDA": {"the residual resistivity, in µΩ·cm": 160, "the same from each cell alone, µΩ·cm": [165, 152, 164], "the same from η of 0.2 to 0.6 eV, µΩ·cm": 156, "states at the Fermi level, per eV and atom": 0.78}}, "the methods' range, as % of their mean": 7, "each element's rough share of the states at the Fermi level within the atoms' spheres, in r²SCAN, %": {"Ru": 92, "O": 8}, "the relaxed cells, in PBEsol": {"density, g/cm³": 9.65, "shortest and typical distance from an atom of the first element to the nearest of the second, Å": {"O–O": [2.31, 2.53], "O–Ru": [1.79, 1.96], "Ru–Ru": [2.36, 2.52]}}, "the first cell": {"vectors, Å": [[12.026, 0.0, 0.0], [0.0, 12.026, 0.0], [0.0, 0.0, 12.026]], "atoms, Å": [["O", 10.19, 6.32, 11.95], ["O", 5.13, 9.97, 11.52], ["O", 3.56, 3.52, 2.91], ["O", 3.36, 8.78, 7.69], ["O", 0.51, 6.36, 1.57], ["O", 5.9, 7.54, 2.23], ["O", 7.5, 8.9, 0.14], ["O", 3.37, 5.89, 0.96], ["O", 9.57, 11.9, 7.79], ["O", 11.21, 10.6, 5.57], ["O", 4.63, 7.6, 5.73], ["O", 1.28, 4.11, 0.72], ["O", 4.27, 0.67, 10.98], ["O", 0.82, 7.77, 3.56], ["O", 5.25, 5.01, 8.99], ["O", 7.23, 3.09, 8.61], ["O", 7.98, 8.63, 9.2], ["O", 3.62, 7.14, 3.49], ["O", 10.42, 5.09, 8.9], ["O", 4.46, 9.53, 2.28], ["O", 10.45, 7.98, 1.91], ["O", 1.72, 2.59, 4.35], ["O", 2.37, 11.06, 7.37], ["O", 3.11, 10.94, 0.57], ["O", 3.57, 3.25, 0.34], ["O", 10.95, 3.82, 11.4], ["O", 3.9, 11.93, 4.22], ["O", 0.98, 5.95, 10.74], ["O", 11.92, 2.76, 9.05], ["O", 5.57, 9.73, 8.76], ["O", 4.99, 10.51, 6.27], ["O", 2.24, 8.38, 0.96], ["O", 9.21, 2.14, 9.33], ["O", 0.43, 2.66, 6.62], ["O", 5.69, 2.87, 10.85], ["O", 7.96, 5.06, 1.42], ["O", 5.63, 5.13, 3.23], ["O", 0.58, 10.29, 1.28], ["O", 6.56, 7.03, 7.37], ["O", 0.22, 0.25, 7.71], ["O", 8.13, 4.59, 10.84], ["O", 2.87, 1.37, 6.51], ["O", 2.16, 3.3, 10.27], ["O", 5.76, 7.51, 10.36], ["O", 0.45, 11.84, 3.88], ["O", 1.28, 9.12, 5.78], ["O", 10.13, 10.52, 1.86], ["O", 5.6, 5.37, 0.15], ["O", 2.55, 0.94, 2.34], ["Ru", 1.93, 5.31, 6.88], ["Ru", 4.09, 3.52, 9.5], ["Ru", 9.02, 3.43, 1.7], ["Ru", 11.92, 6.44, 8.75], ["Ru", 10.98, 3.47, 3.14], ["Ru", 0.38, 8.32, 1.48], ["Ru", 11.51, 4.12, 7.56], ["Ru", 7.64, 4.76, 3.43], ["Ru", 1.83, 2.1, 0.84], ["Ru", 11.61, 8.75, 4.72], ["Ru", 11.21, 2.35, 0.69], ["Ru", 5.15, 1.94, 0.59], ["Ru", 8.78, 0.58, 6.07], ["Ru", 8.29, 11.45, 10.68], ["Ru", 1.81, 3.18, 8.36], ["Ru", 9.8, 4.87, 4.94], ["Ru", 4.74, 4.34, 1.59], ["Ru", 5.53, 8.71, 7.02], ["Ru", 2.2, 6.54, 4.7], ["Ru", 9.74, 7.8, 9.46], ["Ru", 3.74, 11.35, 2.27], ["Ru", 6.58, 11.49, 8.9], ["Ru", 4.34, 1.64, 3.22], ["Ru", 4.38, 5.69, 6.16], ["Ru", 9.1, 3.29, 7.74], ["Ru", 6.6, 2.62, 2.53], ["Ru", 8.34, 10.56, 1.06], ["Ru", 11.34, 4.97, 0.9], ["Ru", 9.73, 5.96, 2.65], ["Ru", 10.55, 2.44, 5.67], ["Ru", 6.65, 9.39, 10.44], ["Ru", 7.32, 5.79, 5.82], ["Ru", 10.74, 8.31, 7.1], ["Ru", 0.77, 1.76, 10.63], ["Ru", 10.7, 1.23, 8.48], ["Ru", 7.82, 1.24, 0.51], ["Ru", 7.16, 1.69, 10.1], ["Ru", 0.49, 3.95, 5.15], ["Ru", 0.06, 5.84, 3.45], ["Ru", 7.2, 8.9, 4.79], ["Ru", 2.57, 4.87, 11.4], ["Ru", 10.44, 0.58, 11.06], ["Ru", 4.26, 8.12, 9.29], ["Ru", 5.97, 11.76, 11.58], ["Ru", 6.51, 1.67, 7.28], ["Ru", 7.76, 7.32, 2.93], ["Ru", 1.61, 7.81, 7.29], ["Ru", 11.84, 6.41, 5.95], ["Ru", 0.25, 11.54, 9.56], ["Ru", 6.98, 10.92, 6.61], ["Ru", 9.07, 10.16, 8.48], ["Ru", 8.13, 8.15, 7.17], ["Ru", 3.04, 4.1, 4.81], ["Ru", 8.15, 11.46, 3.72], ["Ru", 0.53, 10.37, 7.09], ["Ru", 3.44, 5.82, 8.7], ["Ru", 2.36, 0.68, 8.43], ["Ru", 3.32, 9.21, 11.51], ["Ru", 11.91, 9.0, 9.17], ["Ru", 11.58, 7.5, 11.18], ["Ru", 10.28, 9.93, 10.89], ["Ru", 9.45, 7.38, 4.97], ["Ru", 9.92, 0.44, 1.82], ["Ru", 6.89, 3.91, 0.09], ["Ru", 4.63, 1.12, 8.95], ["Ru", 9.25, 8.04, 0.31], ["Ru", 6.14, 0.1, 2.18], ["Ru", 7.97, 3.27, 5.67], ["Ru", 3.89, 7.77, 1.61], ["Ru", 5.52, 6.96, 4.16], ["Ru", 0.81, 9.89, 11.38], ["Ru", 4.05, 2.92, 6.94], ["Ru", 6.43, 9.54, 2.46], ["Ru", 5.61, 3.79, 4.85], ["Ru", 2.32, 9.97, 9.04], ["Ru", 4.38, 6.76, 11.45], ["Ru", 9.38, 9.23, 3.22], ["Ru", 1.46, 3.73, 2.75], ["Ru", 0.27, 0.09, 0.59], ["Ru", 5.68, 10.95, 4.4], ["Ru", 4.54, 0.45, 6.38], ["Ru", 0.49, 1.32, 2.82], ["Ru", 9.31, 10.0, 5.78], ["Ru", 1.94, 7.48, 9.98], ["Ru", 6.13, 4.23, 7.41], ["Ru", 9.11, 2.99, 11.23], ["Ru", 10.67, 0.15, 4.33], ["Ru", 8.9, 1.89, 3.73], ["Ru", 6.56, 1.31, 4.74], ["Ru", 2.37, 11.93, 11.04], ["Ru", 9.53, 5.91, 7.33]]}, "notes_on_the_results": {"doubts": ["A relaxation stopped early, with forces of up to 0.15 eV/Å and pressures of up to 0.2 GPa."]}, "run_times": ["melting and quenching, on the learned potential PET-MAD-XS, 3 runs (140 atoms): 1,656 to 1,671 s each on 4 vCPUs (AMD EPYC).", "relaxations with the learned potential PET-MAD, and not DFT, 3 runs (140 atoms): 73 to 124 s each on 4 vCPUs (AMD EPYC).", "PBEsol relaxation, in VASP, 9 runs (140 atoms): 831 to 6,201 s each on 32 vCPUs (AMD EPYC, Intel Xeon).", "r²SCAN single point with optical matrix elements, in VASP, 3 runs (140 atoms): 1,076 to 2,094 s each on 32 vCPUs (AMD EPYC, Intel Xeon).", "PBEsol single point with optical matrix elements, in VASP, 3 runs (140 atoms): 945 to 1,074 s each on 32 vCPUs (AMD EPYC, Intel Xeon).", "LDA single point with optical matrix elements, in VASP, 3 runs (140 atoms): 810 to 1,301 s each on 32 vCPUs (AMD EPYC, Intel Xeon)."]}